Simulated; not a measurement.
{"material": "amorphous Al₀.₈Lu₀.₂O₁.₅ on Si", "family": "amorphous insulators on silicon, germanium and other cubic channels", "design": {"channel": "Si", "host": "Al", "guest": "Lu", "share": 0.2, "nitrogen": 0}, "what": "one periodic stack of amorphous Al₀.₈Lu₀.₂O₁.₅ and Si(001), with two interfaces", "formula": "Al40Lu10O91Si88", "method": "A stack is periodic, with two abrupt interfaces on Si(001), and has no native oxide, interlayer, hydrogen or fixed charge. The insulator has just enough extra anions to take the electrons of the faces' cut bonds. The insulator was melted and quenched between the faces by the learned potential PET-MAD, with every mass set to 25 u, under restraints that keep the channel whole, its back bonds free of anions, the anions apart and the film unpolarised. Then r²SCAN relaxed it for up to about eight steps at one k-point, with the channel's inner planes held, and lined up the two sides by the potentials at their atoms. The insulator's edges are medians over 6 cells of the glass alone, which PET-MAD quenched and r²SCAN relaxed. They are from PBE0 with 1/ε∞ of exact exchange, in one snapshot of PET-MAD's zero-point and 300 K vibrations. The channel's edges are HSE06's at r²SCAN's lattice, with the valence edge raised as spin–orbit coupling raises r²SCAN's. The code is our DFT code, but for the channel's lattice and spin–orbit shift and the glass's ε∞, which are VASP's.", "check_against_measurements": {"summary": "This method failed its check, against internal photoemission from one group on 12 channels and photoemission from seven groups on silicon. Between channels, a change in the insulator's conduction edge over the channel's valence edge was 0.68 eV off (root mean square), where 0.5 was allowed and predicting no change gives 0.70. A change of insulator was 0.69 eV off for electrons, against 0.64, and 0.87 for holes, against 0.92. Without silica, both were about twice as far off as predicting no change. Against internal photoemission, the conduction edges of insulators other than silica lay 0.5 eV too low on silicon, on average, and 0.5 eV too high on germanium. Barriers for holes were 0.7 eV too high on average, and Al₂O₃'s and HfO₂'s on silicon 0.9 to 2.3 eV too high. Nine of the alloy channels weren't compared, SiGe among them. The channel's gap, which the barrier for electrons subtracts, is unchecked, as are the density, the permittivity and the bonds.", "properties": {}}, "caveats": ["The potential feels no long-range field, and it sets where the ions near the interface end up, and so the interface's dipole. Melting eight pairs again in r²SCAN moved their mean barriers by up to 0.7 eV, and the standard errors leave that out.", "A stack has a gap if r²SCAN gives it over 0.3 eV at its one k-point. The others are averaged in, and the mean is unsound if they are the majority.", "By our own rule, a cell is partly crystallised if its cations' strongest Bragg peak is over half a perfect crystal's. Glassy ones have 0.15 to 0.4 of it, and some lie between.", "The hybrid's gaps of these glasses can miss those of real films by about 2 eV either way. Silica's is 9.9 eV against a measured 8.9 (Afanas'ev and Stesmans, 2000)."], "why_null": "On silicon, melts by this potential put the conduction edges of Al₂O₃, AlN and ZrO₂ 0.9 to 1.7 eV below those from internal photoemission, so such melts' barriers are left null where the cations are mostly Al or mostly Zr.", "against_photoemission": "This very pair wasn't compared. In the check's Al₂O₃ on Si, the insulator's conduction edge over the channel's valence edge is 1.37 eV below the median of 4 series of measurements (whose values span 0.6 eV), and the barrier for holes is 1.87 eV above the median of 6 series of measurements (whose values span 1.0 eV). This design may miss by another amount.", "this_stack": {"electron_barrier_ev": null, "hole_barrier_ev": null, "r2scan_gap_at_one_k_point_ev": 0.289}, "mean_of_all_stacks": {"electron_barrier_ev": null, "hole_barrier_ev": null, "percent_with_a_gap": 80.0}, "partly_crystallised": false, "strongest_bragg_peak_of_the_cations": 0.216, "mean_atom_of_the_channel_faces": {"bonds_to_insulator_anions": 1.875, "bonds_to_insulator_cations": 0.0, "bonds_along_the_face": 0.125, "share_with_under_four_bonds": 0.0}, "largest_force_left_ev_angstrom": 0.12, "quench_ps": 13.8, "structure_from_learned_potential": {"lattice_angstrom": [[10.88, 0.0, 0.0], [0.0, 10.88, 0.0], [0.0, 0.0, 30.582]], "sites_fractional": [["Si", 0.0257, 0.0098, 0.4443], ["Si", 0.2358, 0.2232, 0.4439], ["Si", 0.9833, 0.4969, 0.4438], ["Si", 0.3141, 0.7784, 0.4429], ["Si", 0.4516, 0.9596, 0.4437], ["Si", 0.7756, 0.2809, 0.4517], ["Si", 0.5377, 0.5353, 0.4372], ["Si", 0.7372, 0.7487, 0.4449], ["Si", 0.129, 0.3782, 0.4029], ["Si", 0.372, 0.1171, 0.3982], ["Si", 0.1394, 0.868, 0.4025], ["Si", 0.3883, 0.6318, 0.3941], ["Si", 0.6378, 0.3763, 0.3998], ["Si", 0.878, 0.1285, 0.4043], ["Si", 0.6224, 0.8838, 0.4009], ["Si", 0.8745, 0.634, 0.3991], ["Si", 0.0017, 0.2531, 0.3575], ["Si", 0.248, 0.9967, 0.3542], ["Si", 0.0058, 0.7533, 0.3566], ["Si", 0.2522, 0.5015, 0.3565], ["Si", 0.5026, 0.2504, 0.3576], ["Si", 0.7522, 0.0065, 0.3577], ["Si", 0.5093, 0.7595, 0.3527], ["Si", 0.7552, 0.5033, 0.3546], ["Si", 0.125, 0.125, 0.3113], ["Si", 0.375, 0.375, 0.3113], ["Si", 0.125, 0.625, 0.3113], ["Si", 0.375, 0.875, 0.3113], ["Si", 0.625, 0.125, 0.3113], ["Si", 0.875, 0.375, 0.3113], ["Si", 0.625, 0.625, 0.3113], ["Si", 0.875, 0.875, 0.3113], ["Si", 0.0, 0.0, 0.2668], ["Si", 0.25, 0.25, 0.2668], ["Si", 0.0, 0.5, 0.2668], ["Si", 0.25, 0.75, 0.2668], ["Si", 0.5, 0.0, 0.2668], ["Si", 0.75, 0.25, 0.2668], ["Si", 0.5, 0.5, 0.2668], ["Si", 0.75, 0.75, 0.2668], ["Si", 0.125, 0.375, 0.2223], ["Si", 0.375, 0.125, 0.2223], ["Si", 0.125, 0.875, 0.2223], ["Si", 0.375, 0.625, 0.2223], ["Si", 0.625, 0.375, 0.2223], ["Si", 0.875, 0.125, 0.2223], ["Si", 0.625, 0.875, 0.2223], ["Si", 0.875, 0.625, 0.2223], ["Si", 0.0, 0.25, 0.1779], ["Si", 0.25, 0.0, 0.1779], ["Si", 0.0, 0.75, 0.1779], ["Si", 0.25, 0.5, 0.1779], ["Si", 0.5, 0.25, 0.1779], ["Si", 0.75, 0.0, 0.1779], ["Si", 0.5, 0.75, 0.1779], ["Si", 0.75, 0.5, 0.1779], ["Si", 0.125, 0.125, 0.1334], ["Si", 0.375, 0.375, 0.1334], ["Si", 0.125, 0.625, 0.1334], ["Si", 0.375, 0.875, 0.1334], ["Si", 0.625, 0.125, 0.1334], ["Si", 0.875, 0.375, 0.1334], ["Si", 0.625, 0.625, 0.1334], ["Si", 0.875, 0.875, 0.1334], ["Si", 0.9989, 0.0026, 0.0861], ["Si", 0.2472, 0.2536, 0.0884], ["Si", 0.0019, 0.4984, 0.0905], ["Si", 0.2543, 0.7467, 0.0885], ["Si", 0.5031, 0.999, 0.0911], ["Si", 0.748, 0.2535, 0.0852], ["Si", 0.5017, 0.499, 0.0846], ["Si", 0.7529, 0.7481, 0.0879], ["Si", 0.1298, 0.3876, 0.0432], ["Si", 0.3699, 0.1164, 0.0487], ["Si", 0.1307, 0.873, 0.0449], ["Si", 0.3769, 0.6268, 0.0394], ["Si", 0.6262, 0.3796, 0.0352], ["Si", 0.8786, 0.133, 0.0387], ["Si", 0.6335, 0.8848, 0.0454], ["Si", 0.8763, 0.6139, 0.0453], ["Si", 0.9975, 0.2798, 0.9975], ["Si", 0.2795, 0.9709, 0.0005], ["Si", 0.0144, 0.7317, 0.0054], ["Si", 0.2224, 0.5331, 0.9922], ["Si", 0.4978, 0.222, 0.0023], ["Si", 0.7227, 0.0328, 0.9963], ["Si", 0.4957, 0.7776, 0.0025], ["Si", 0.7887, 0.484, 0.9891], ["O", 0.4223, 0.2999, 0.8727], ["Al", 0.2917, 0.0326, 0.6136], ["O", 0.4588, 0.2416, 0.7219], ["O", 0.6814, 0.4571, 0.6506], ["Al", 0.7022, 0.9712, 0.7609], ["O", 0.948, 0.6632, 0.731], ["Al", 0.5457, 0.7903, 0.8266], ["Al", 0.1131, 0.5856, 0.535], ["Al", 0.5034, 0.9552, 0.5472], ["O", 0.4652, 0.0019, 0.4932], ["O", 0.2443, 0.0631, 0.738], ["O", 0.0541, 0.6852, 0.6479], ["O", 0.3057, 0.2736, 0.579], ["O", 0.3123, 0.7107, 0.4893], ["Al", 0.5326, 0.6726, 0.9122], ["Lu", 0.0447, 0.0566, 0.8736], ["Al", 0.055, 0.5321, 0.6315], ["O", 0.2373, 0.0332, 0.9549], ["O", 0.566, 0.0774, 0.8836], ["Al", 0.5151, 0.307, 0.7723], ["O", 0.7917, 0.3126, 0.5968], ["O", 0.9853, 0.9566, 0.491], ["O", 0.0715, 0.8725, 0.7386], ["O", 0.2091, 0.4809, 0.6244], ["Al", 0.8176, 0.8848, 0.6257], ["O", 0.0065, 0.7712, 0.8081], ["Al", 0.2377, 0.1883, 0.9404], ["Al", 0.0837, 0.6769, 0.7676], ["Al", 0.4699, 0.4439, 0.8523], ["O", 0.9278, 0.7998, 0.9714], ["O", 0.3723, 0.7075, 0.9114], ["Lu", 0.8829, 0.4185, 0.5416], ["Al", 0.5433, 0.3455, 0.6844], ["O", 0.6469, 0.006, 0.711], ["Al", 0.5207, 0.0674, 0.8274], ["Al", 0.8224, 0.3578, 0.6518], ["O", 0.593, 0.9339, 0.803], ["O", 0.8915, 0.3743, 0.978], ["O", 0.8472, 0.1168, 0.8662], ["O", 0.0461, 0.2938, 0.5622], ["O", 0.7606, 0.5563, 0.9444], ["O", 0.7389, 0.0232, 0.6255], ["O", 0.1846, 0.7136, 0.5593], ["Al", 0.6231, 0.5413, 0.7706], ["O", 0.1755, 0.0079, 0.5735], ["Al", 0.0118, 0.386, 0.803], ["O", 0.1873, 0.9261, 0.8618], ["O", 0.2579, 0.4867, 0.9424], ["O", 0.0166, 0.5656, 0.489], ["Lu", 0.7855, 0.2384, 0.8186], ["Lu", 0.3982, 0.3874, 0.5288], ["Al", 0.7256, 0.1114, 0.9036], ["Al", 0.9327, 0.7356, 0.6793], ["O", 0.7787, 0.7364, 0.653], ["O", 0.363, 0.0865, 0.8199], ["Lu", 0.2451, 0.9306, 0.793], ["O", 0.6759, 0.2685, 0.9048], ["O", 0.7929, 0.8158, 0.486], ["Al", 0.8087, 0.686, 0.7602], ["O", 0.732, 0.2508, 0.5], ["Lu", 0.7667, 0.5179, 0.8723], ["O", 0.2008, 0.2895, 0.7261], ["Al", 0.2832, 0.8101, 0.8784], ["O", 0.9517, 0.4412, 0.6594], ["O", 0.6873, 0.6362, 0.725], ["O", 0.6004, 0.4095, 0.7345], ["O", 0.6259, 0.7579, 0.8749], ["O", 0.1168, 0.6383, 0.9825], ["O", 0.8267, 0.0755, 0.7701], ["Al", 0.6555, 0.4175, 0.591], ["O", 0.5827, 0.735, 0.9615], ["O", 0.7591, 0.5892, 0.8016], ["O", 0.404, 0.5632, 0.5713], ["O", 0.6388, 0.6373, 0.4529], ["O", 0.7571, 0.9981, 0.9444], ["Al", 0.3553, 0.6289, 0.7903], ["O", 0.5874, 0.4217, 0.8132], ["O", 0.025, 0.1107, 0.7126], ["O", 0.4328, 0.3853, 0.6451], ["O", 0.443, 0.0657, 0.5868], ["Al", 0.2967, 0.2304, 0.8386], ["O", 0.3376, 0.542, 0.8447], ["O", 0.9269, 0.2907, 0.7663], ["Lu", 0.8006, 0.794, 0.9227], ["O", 0.3646, 0.3283, 0.7967], ["Lu", 0.0895, 0.8388, 0.5998], ["O", 0.1603, 0.6924, 0.8796], ["Al", 0.0122, 0.7538, 0.8658], ["O", 0.723, 0.512, 0.554], ["Al", 0.6504, 0.6245, 0.6684], ["Al", 0.316, 0.1842, 0.7065], ["Al", 0.2435, 0.4048, 0.7645], ["Al", 0.2696, 0.5826, 0.897], ["O", 0.5543, 0.5245, 0.892], ["Al", 0.9603, 0.9168, 0.7792], ["Al", 0.5198, 0.2251, 0.9086], ["O", 0.6006, 0.1826, 0.7979], ["O", 0.9515, 0.8969, 0.6629], ["Al", 0.3836, 0.5316, 0.628], ["O", 0.3415, 0.5215, 0.7491], ["O", 0.4119, 0.2311, 0.9546], ["O", 0.5813, 0.2149, 0.6483], ["O", 0.1214, 0.1262, 0.4603], ["O", 0.0057, 0.5397, 0.5756], ["O", 0.309, 0.2594, 0.4858], ["O", 0.4293, 0.8257, 0.5635], ["Al", 0.1223, 0.167, 0.7588], ["O", 0.6674, 0.9662, 0.5421], ["O", 0.9465, 0.891, 0.8853], ["Al", 0.1806, 0.3713, 0.5789], ["O", 0.7955, 0.2236, 0.6859], ["O", 0.3889, 0.8236, 0.8346], ["O", 0.1003, 0.5078, 0.7802], ["O", 0.3273, 0.1506, 0.6514], ["O", 0.8971, 0.3908, 0.843], ["O", 0.2061, 0.1881, 0.8846], ["O", 0.1975, 0.9384, 0.6514], ["Al", 0.0882, 0.9678, 0.6925], ["Al", 0.3482, 0.7018, 0.5466], ["O", 0.4973, 0.6244, 0.6538], ["O", 0.8853, 0.388, 0.4621], ["Lu", 0.064, 0.1187, 0.5354], ["O", 0.891, 0.6597, 0.8813], ["O", 0.06, 0.042, 0.8004], ["O", 0.2358, 0.7307, 0.7767], ["O", 0.5175, 0.6626, 0.7911], ["O", 0.607, 0.1286, 0.9834], ["O", 0.5482, 0.3075, 0.5712], ["O", 0.8975, 0.8558, 0.5763], ["Lu", 0.7049, 0.149, 0.5646], ["Al", 0.6794, 0.1043, 0.6694], ["Al", 0.8873, 0.1762, 0.7291], ["O", 0.474, 0.4724, 0.4766], ["Al", 0.832, 0.9273, 0.5273], ["O", 0.0909, 0.2326, 0.9596], ["O", 0.1431, 0.2783, 0.8063], ["O", 0.3898, 0.8761, 0.9858], ["Al", 0.4369, 0.2326, 0.6124], ["O", 0.8104, 0.8479, 0.7656], ["O", 0.8771, 0.0839, 0.5448], ["O", 0.2128, 0.4626, 0.5318]]}, "structure_after_r2scan": {"lattice_angstrom": [[10.88, 0.0, 0.0], [0.0, 10.88, 0.0], [0.0, 0.0, 30.582]], "sites_fractional": [["Si", 0.0211, 0.0065, 0.4454], ["Si", 0.2309, 0.2176, 0.4454], ["Si", 0.9782, 0.4939, 0.4446], ["Si", 0.3117, 0.7757, 0.4444], ["Si", 0.4464, 0.9549, 0.4459], ["Si", 0.7719, 0.2775, 0.4525], ["Si", 0.533, 0.5332, 0.4397], ["Si", 0.7325, 0.7442, 0.4466], ["Si", 0.126, 0.3758, 0.4039], ["Si", 0.3713, 0.114, 0.3995], ["Si", 0.1374, 0.8646, 0.4036], ["Si", 0.3841, 0.6296, 0.3947], ["Si", 0.6335, 0.3735, 0.4007], ["Si", 0.875, 0.1268, 0.4044], ["Si", 0.6187, 0.8832, 0.4024], ["Si", 0.8715, 0.632, 0.3996], ["Si", 0.9997, 0.2518, 0.3581], ["Si", 0.247, 0.9947, 0.3553], ["Si", 0.0036, 0.7519, 0.3573], ["Si", 0.2499, 0.4987, 0.3572], ["Si", 0.4998, 0.2481, 0.3583], ["Si", 0.7497, 0.0037, 0.3584], ["Si", 0.507, 0.7573, 0.3541], ["Si", 0.7521, 0.501, 0.3558], ["Si", 0.125, 0.125, 0.3113], ["Si", 0.375, 0.375, 0.3113], ["Si", 0.125, 0.625, 0.3113], ["Si", 0.375, 0.875, 0.3113], ["Si", 0.625, 0.125, 0.3113], ["Si", 0.875, 0.375, 0.3113], ["Si", 0.625, 0.625, 0.3113], ["Si", 0.875, 0.875, 0.3113], ["Si", 0.0, 0.0, 0.2668], ["Si", 0.25, 0.25, 0.2668], ["Si", 0.0, 0.5, 0.2668], ["Si", 0.25, 0.75, 0.2668], ["Si", 0.5, 0.0, 0.2668], ["Si", 0.75, 0.25, 0.2668], ["Si", 0.5, 0.5, 0.2668], ["Si", 0.75, 0.75, 0.2668], ["Si", 0.125, 0.375, 0.2223], ["Si", 0.375, 0.125, 0.2223], ["Si", 0.125, 0.875, 0.2223], ["Si", 0.375, 0.625, 0.2223], ["Si", 0.625, 0.375, 0.2223], ["Si", 0.875, 0.125, 0.2223], ["Si", 0.625, 0.875, 0.2223], ["Si", 0.875, 0.625, 0.2223], ["Si", 0.0, 0.25, 0.1779], ["Si", 0.25, 0.0, 0.1779], ["Si", 0.0, 0.75, 0.1779], ["Si", 0.25, 0.5, 0.1779], ["Si", 0.5, 0.25, 0.1779], ["Si", 0.75, 0.0, 0.1779], ["Si", 0.5, 0.75, 0.1779], ["Si", 0.75, 0.5, 0.1779], ["Si", 0.125, 0.125, 0.1334], ["Si", 0.375, 0.375, 0.1334], ["Si", 0.125, 0.625, 0.1334], ["Si", 0.375, 0.875, 0.1334], ["Si", 0.625, 0.125, 0.1334], ["Si", 0.875, 0.375, 0.1334], ["Si", 0.625, 0.625, 0.1334], ["Si", 0.875, 0.875, 0.1334], ["Si", 0.9977, 0.0028, 0.0872], ["Si", 0.2454, 0.2544, 0.0897], ["Si", 0.9996, 0.4997, 0.0913], ["Si", 0.2519, 0.7473, 0.0891], ["Si", 0.5025, 0.9986, 0.0917], ["Si", 0.7459, 0.2531, 0.0857], ["Si", 0.5003, 0.4988, 0.0855], ["Si", 0.7526, 0.7472, 0.089], ["Si", 0.1266, 0.3862, 0.0451], ["Si", 0.364, 0.1144, 0.051], ["Si", 0.1245, 0.8714, 0.0459], ["Si", 0.3732, 0.6243, 0.0408], ["Si", 0.6207, 0.3771, 0.0361], ["Si", 0.8749, 0.1297, 0.04], ["Si", 0.6319, 0.8805, 0.0468], ["Si", 0.87, 0.6116, 0.0463], ["Si", 0.9919, 0.2791, 0.0007], ["Si", 0.2752, 0.9688, 0.0035], ["Si", 0.0066, 0.7303, 0.0072], ["Si", 0.2167, 0.5317, 0.9952], ["Si", 0.4919, 0.2177, 0.0048], ["Si", 0.7183, 0.0287, 0.9985], ["Si", 0.491, 0.7753, 0.0048], ["Si", 0.7807, 0.4801, 0.9917], ["O", 0.4048, 0.2953, 0.8757], ["Al", 0.2786, 0.0207, 0.6162], ["O", 0.4373, 0.2375, 0.7249], ["O", 0.6668, 0.4495, 0.6524], ["Al", 0.6864, 0.9636, 0.7613], ["O", 0.9323, 0.6543, 0.7325], ["Al", 0.5324, 0.7855, 0.8285], ["Al", 0.1018, 0.5758, 0.5363], ["Al", 0.4897, 0.9467, 0.5506], ["O", 0.4554, 0.9929, 0.4961], ["O", 0.2263, 0.0596, 0.7417], ["O", 0.0417, 0.674, 0.649], ["O", 0.2931, 0.265, 0.5802], ["O", 0.3115, 0.7093, 0.491], ["Al", 0.5191, 0.6679, 0.9141], ["Lu", 0.0274, 0.0489, 0.8732], ["Al", 0.0416, 0.5215, 0.6323], ["O", 0.2304, 0.0285, 0.958], ["O", 0.5525, 0.0729, 0.8857], ["Al", 0.4961, 0.3026, 0.7747], ["O", 0.7782, 0.3043, 0.5989], ["O", 0.9778, 0.9526, 0.4916], ["O", 0.0652, 0.8559, 0.7405], ["O", 0.1954, 0.4712, 0.6251], ["Al", 0.8034, 0.8755, 0.6276], ["O", 0.9911, 0.7548, 0.81], ["Al", 0.2263, 0.1817, 0.9422], ["Al", 0.0724, 0.668, 0.7684], ["Al", 0.4531, 0.4385, 0.8547], ["O", 0.9177, 0.7974, 0.9734], ["O", 0.3594, 0.7046, 0.914], ["Lu", 0.8688, 0.4091, 0.5425], ["Al", 0.5252, 0.3363, 0.6867], ["O", 0.6262, 0.9952, 0.7118], ["Al", 0.5047, 0.06, 0.8296], ["Al", 0.8079, 0.3514, 0.6534], ["O", 0.5812, 0.9288, 0.8049], ["O", 0.8848, 0.3718, 0.9816], ["O", 0.8307, 0.1138, 0.8671], ["O", 0.0315, 0.2842, 0.5642], ["O", 0.7496, 0.5506, 0.9469], ["O", 0.7276, 0.0156, 0.6278], ["O", 0.1732, 0.7035, 0.5601], ["Al", 0.6059, 0.5361, 0.7721], ["O", 0.1616, 0.9983, 0.576], ["Al", 0.0008, 0.3751, 0.8041], ["O", 0.1702, 0.9187, 0.8633], ["O", 0.2506, 0.4842, 0.9455], ["O", 0.0103, 0.5654, 0.4891], ["Lu", 0.7691, 0.2296, 0.8174], ["Lu", 0.3885, 0.3813, 0.5304], ["Al", 0.7117, 0.1067, 0.9051], ["Al", 0.9168, 0.7197, 0.6794], ["O", 0.7628, 0.7254, 0.6544], ["O", 0.3474, 0.0807, 0.8228], ["Lu", 0.2332, 0.9249, 0.7945], ["O", 0.6627, 0.2632, 0.9094], ["O", 0.7843, 0.8074, 0.4891], ["Al", 0.7929, 0.6799, 0.7614], ["O", 0.7298, 0.2479, 0.5015], ["Lu", 0.7505, 0.5121, 0.8728], ["O", 0.1811, 0.2823, 0.728], ["Al", 0.27, 0.8068, 0.8805], ["O", 0.9372, 0.4348, 0.6616], ["O", 0.6702, 0.6301, 0.7268], ["O", 0.5849, 0.4015, 0.7367], ["O", 0.6134, 0.7508, 0.8768], ["O", 0.1122, 0.6378, 0.986], ["O", 0.7971, 0.0802, 0.7696], ["Al", 0.6423, 0.4088, 0.593], ["O", 0.5733, 0.7309, 0.963], ["O", 0.7405, 0.5873, 0.8035], ["O", 0.3914, 0.5557, 0.573], ["O", 0.6328, 0.6347, 0.4558], ["O", 0.748, 0.9949, 0.9464], ["Al", 0.3401, 0.6179, 0.7921], ["O", 0.5697, 0.419, 0.8154], ["O", 0.007, 0.0922, 0.7137], ["O", 0.4171, 0.3767, 0.6468], ["O", 0.4295, 0.0569, 0.5902], ["Al", 0.2799, 0.2238, 0.8405], ["O", 0.3221, 0.5374, 0.8474], ["O", 0.9301, 0.2714, 0.7664], ["Lu", 0.7876, 0.7855, 0.9249], ["O", 0.347, 0.3257, 0.7997], ["Lu", 0.0768, 0.8276, 0.6009], ["O", 0.1465, 0.6886, 0.8837], ["Al", 0.9983, 0.7451, 0.8678], ["O", 0.7112, 0.5034, 0.5566], ["Al", 0.6333, 0.6164, 0.6698], ["Al", 0.2961, 0.1767, 0.7086], ["Al", 0.2294, 0.3974, 0.7651], ["Al", 0.257, 0.5797, 0.8998], ["O", 0.5381, 0.5183, 0.8949], ["Al", 0.9529, 0.8964, 0.7806], ["Al", 0.5069, 0.2217, 0.9099], ["O", 0.5794, 0.1808, 0.8018], ["O", 0.9365, 0.8821, 0.6654], ["Al", 0.3685, 0.5226, 0.6294], ["O", 0.3278, 0.5137, 0.7503], ["O", 0.4053, 0.2261, 0.9576], ["O", 0.5624, 0.2055, 0.6515], ["O", 0.1166, 0.1218, 0.462], ["O", 0.9936, 0.5296, 0.5764], ["O", 0.3061, 0.2515, 0.4871], ["O", 0.4116, 0.8204, 0.5684], ["Al", 0.098, 0.1618, 0.7601], ["O", 0.6543, 0.9557, 0.5455], ["O", 0.9297, 0.8829, 0.8862], ["Al", 0.1676, 0.3612, 0.5796], ["O", 0.7785, 0.2174, 0.687], ["O", 0.3793, 0.8283, 0.8386], ["O", 0.0891, 0.4982, 0.782], ["O", 0.3089, 0.1416, 0.6536], ["O", 0.8781, 0.3842, 0.841], ["O", 0.191, 0.1801, 0.8871], ["O", 0.1846, 0.9244, 0.6534], ["Al", 0.0734, 0.9516, 0.6938], ["Al", 0.3372, 0.6953, 0.5486], ["O", 0.4796, 0.6158, 0.6563], ["O", 0.8793, 0.3865, 0.4629], ["Lu", 0.0528, 0.1091, 0.5369], ["O", 0.8789, 0.6497, 0.8844], ["O", 0.0375, 0.0283, 0.8014], ["O", 0.2227, 0.7224, 0.7818], ["O", 0.5, 0.6574, 0.7938], ["O", 0.601, 0.1225, 0.9886], ["O", 0.5361, 0.2982, 0.5732], ["O", 0.8846, 0.8455, 0.5787], ["Lu", 0.6939, 0.1413, 0.5656], ["Al", 0.6618, 0.0948, 0.6708], ["Al", 0.8722, 0.1653, 0.7284], ["O", 0.4656, 0.4698, 0.4783], ["Al", 0.8196, 0.9184, 0.5301], ["O", 0.0842, 0.2301, 0.9632], ["O", 0.1282, 0.2658, 0.8098], ["O", 0.3864, 0.8752, 0.9894], ["Al", 0.4215, 0.2232, 0.6145], ["O", 0.7993, 0.8438, 0.7672], ["O", 0.8657, 0.0738, 0.547], ["O", 0.2001, 0.4521, 0.5325]]}, "definitions": "The barrier for holes is the channel's valence edge less the insulator's, and that for electrons is the insulator's conduction edge less the channel's. By our own rule, the glass's valence edge passes over one filled level for every 20 anions, which in oxides usually puts it 0.2 to 0.7 eV under the highest, and with nitrogen can put it further. Its conduction edge passes over up to as many empty levels that are spread over fewer than ten atoms.", "run_times": ["r²SCAN and HSE06 on the channel's crystal in our DFT code (8 atoms): 26 s on 16 vCPUs (Intel Xeon).", "melt, quench and vibrations of the glass with PET-MAD, 6 runs (115 atoms): 2,633 to 2,758 s each on 4 vCPUs (AMD EPYC).", "r²SCAN relaxation of the glass in our DFT code, 6 runs (115 atoms): 88 to 269 s each on 16 vCPUs (AMD EPYC).", "levels of the glass in our DFT code, once with HSE06 and twice with dielectric-dependent PBE0, 6 runs (115 atoms): 212 to 676 s each on 16 vCPUs (AMD EPYC, Intel Xeon).", "melt and quench of the insulator on the channel with PET-MAD, 10 runs (229 atoms): 524 to 1,152 s each on 16 vCPUs (AMD EPYC, Intel Xeon).", "r²SCAN relaxation of the stack in our DFT code, 10 runs (229 atoms): 95 to 261 s each on 16 vCPUs (AMD EPYC, Intel Xeon)."]}